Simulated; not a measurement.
{"formula": "TlAgCeF6", "space_group": "P-31c", "property": "orbital make-up of the electronic states", "method": {"name": "r²SCAN, with Löwdin's projections of the states", "program": "our DFT code", "known_error": "In our tests on 61 crystals, our DFT code and VASP agreed within 0.05 eV on a centre and 1 point on a share nine times in ten, but another choice of orbitals often changes a share by 10 to 60% of itself, and typically moves a centre by 0.1 eV, or by 0.3 for an early metal's d and 0.7 for a metal's p."}, "notes": ["Our DFT code projects the states on free atoms' orbitals, made orthogonal by Löwdin's method, and our own script averages over energy, so counts and shares are approximate.", "A shell's centre is the mean energy of the middle 80% of its filled states, over all its element's atoms, and its marks are the means around their 10% and 90% points. Its count includes its share of the bonds, so a formally empty shell has one too.", "What a shell has below the lowest energy that is counted, as in the 2s bands of N, O and F, is left out, so its count can be short.", "Energies are from the valence-band top, and states are counted down to −12 eV, or −17 for Tl 6s. A shell may have gaps between its marks, so its centre is a mean and needn't be a level. Weight in a distant band can pull a mark far out, and the centre too.", "The shares of the highest filled and the lowest empty state are means over any states that are degenerate with them. Those within 0.3 eV can differ, since a flatter band nearby can outweigh that state.", "The rest of the states lies in shells that aren't named, such as most elements' outer s, or in no orbital, as between the atoms. Most metals' empty p shells aren't projected on, so their neighbours' counts and shares take in part of that weight.", "The d shell of Ce is wide enough to take in part of the neighbours' states, so its weight in the filled states can be too high.", "These states are calculated without spin–orbit coupling, which would split Ce 4f and Tl 6p.", "The remaining notes are on the crystal's structure and ground state.", "r²SCAN puts Cu's and Ag's filled d levels too high, so such a compound's gap is typically 1 to 2 eV too narrow, and can close.", "With spin–orbit coupling a gap in r²SCAN is usually too narrow, so it needn't be nearer the real one than the gap without."], "values": {"filled_shells": {"Tl 6s": {"electrons_per_atom": 1.9, "centre_eV": -2.27, "lower_mark_eV": -4.9, "upper_mark_eV": -0.9}, "Tl 6p": {"electrons_per_atom": 0.3, "centre_eV": -3.81, "lower_mark_eV": -4.6, "upper_mark_eV": -2.6}, "Ag 4d": {"electrons_per_atom": 9.9, "centre_eV": -0.63, "lower_mark_eV": -2.4, "upper_mark_eV": -0.1}, "Ce 5d": {"electrons_per_atom": 1.2, "centre_eV": -4.27, "lower_mark_eV": -4.8, "upper_mark_eV": -3.3}, "Ce 4f": {"electrons_per_atom": 0.8, "centre_eV": -3.07, "lower_mark_eV": -3.9, "upper_mark_eV": -1.0}, "F 2p": {"electrons_per_atom": 5.5, "centre_eV": -3.5, "lower_mark_eV": -4.5, "upper_mark_eV": -2.5}}, "shares_within_0.3_eV_of_the_valence_band_top_percent": {"Ag 4d": 79, "F 2p": 17, "Tl 6s": 1, "Ce 4f": 1, "the rest": 1}, "shares_within_0.3_eV_of_the_conduction_band_bottom_percent": {"Ce 4f": 97, "F 2p": 3}, "shares_of_the_highest_filled_state_percent": {"Ag 4d": 70, "F 2p": 21, "Tl 6s": 7, "Ce 4f": 1, "the rest": 1}, "shares_of_the_lowest_empty_state_percent": {"Ce 4f": 100}}, "structure": {"cell": {"a": 6.24, "c": 11.058}, "sites": [["Tl", "2b", 0, 0, 0], ["Ag", "2c", "1/3", "2/3", 0.25], ["Ce", "2d", "2/3", "1/3", 0.25], ["F", "12i", 0.0342, 0.3822, 0.6428]], "relaxed_in": "r²SCAN", "starting_structure": "a calculated one from the Alexandria database"}, "ground_state": {"method": "r²SCAN", "program": "our DFT code", "energy_above_hull_meV_per_atom": 91, "magnetic_order": "none"}, "run_times": {"this_property": ["Our DFT code, r²SCAN single point with density of states (18 atoms, 75 k-points, 500-point k-mesh for the density of states): 35 s on 16 vCPUs (Intel Xeon)."]}}